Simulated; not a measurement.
{"formula": "BeCrSnF6", "space_group": "P1", "property": "effective masses", "method": {"name": "r²SCAN+U+rVV10 without spin–orbit coupling or phonons, as the bare bands' conductivity masses, averaged over each edge's carriers at 300 K", "program": "The DFT code and BoltzTraP2 26.3.1"}, "notes": ["A carrier's mass is the harmonic mean over directions.", "The distance to the next band is the least at one k-point, among the states within 0.1 eV of the edge.", "A density-of-states mass is that of one band with both spins which would hold as many carriers.", "The moments are held in their order, which a real crystal may have lost at 300 K. Another order, even of nearly the same energy, can halve or double a heavy mass.", "Values are capped at 50 mₑ. A heavier mass is only rough, and the interpolation's noise can make it far too light.", "These masses can depend strongly on the U, and with the same U two codes differed by a quarter in one of our tests. Real carriers in such a crystal may hop as small polarons, which are left out.", "Coordinates of k are in the reciprocal axes of the conventional cell.", "The remaining notes are on the crystal's structure and ground state.", "In our tests on five chlorides and bromides, the gap in r²SCAN with a U was up to 1.5 eV too narrow. We have tested no fluoride, whose gap may be several eV too narrow.", "r²SCAN+U+rVV10 can choose the wrong magnetic order, or give one to a crystal that really has none."], "caution": "Some of these results are doubtful; see the notes after them.", "values": {"electron_mass_mₑ": 2.1, "electron_masses_by_direction_mₑ": {"at 16° from [1−10]": 1.4, "at 22° from the normal to the ab plane": 2.0, "at 15° from [110]": 5.4}, "electron_density_of_states_mass_mₑ": 1.3, "effective_density_of_conduction_states_at_300_K_per_cm3": 3.6e+19, "conduction_bottom_at": "zone-boundary point k = (0, 0, 0.5)", "distance_to_the_next_conduction_band_of_its_spin_eV": 0.7, "distance_to_the_conduction_bottom_of_the_other_spin_eV": 0.39, "hole_mass_mₑ": 30, "hole_masses_by_direction_mₑ": {"at 23° from [11−1]": 19, "at 3° from [1−11]": 30, "at 13° from [1−1−1]": "over 50"}, "hole_density_of_states_mass_mₑ": 13, "effective_density_of_valence_states_at_300_K_per_cm3": 1.1e+21, "valence_top_at": "zone-boundary point k = (0, 0.5, 0.5)", "distance_to_the_next_valence_band_of_its_spin_eV": 0.7, "distance_to_the_valence_top_of_the_other_spin_eV": 1.95}, "structure": {"cell": {"a": 4.971, "b": 4.942, "c": 5.465, "alpha": 82.85, "beta": 67.17, "gamma": 85.8}, "sites": [["Be", "1a", 0, 0, 0], ["Cr", "1a", 0.4055, 0.1358, 0.3476], ["Sn", "1a", 0.7398, 0.5898, 0.6833], ["F", "1a", 0.1112, 0.8656, 0.7391], ["F", "1a", 0.1453, 0.464, 0.4121], ["F", "1a", 0.2341, 0.0129, 0.1134], ["F", "1a", 0.6107, 0.2357, 0.5644], ["F", "1a", 0.7269, 0.8463, 0.2159], ["F", "1a", 0.8749, 0.2945, 0.9531]], "relaxed_in": "r²SCAN+U+rVV10 (U = 1 eV on Cr)", "starting_structure": "a calculated one from the Alexandria database"}, "ground_state": {"method": "r²SCAN+U+rVV10", "program": "dft", "energy_above_hull_meV_per_atom": 83, "magnetic_order": "ferromagnetic", "kind_of_order_is_decided_in_this_method": false}, "notes_on_the_results": {"notes": ["Holes, whose edge lies at the zone-boundary point k = (0, 0.5, 0.5): 18.9 mₑ at 23° from [11−1], 30.1 at 3° from [1−11] and 75 at 13° from [1−1−1], with a harmonic mean of 30.2. Their density-of-states mass, that of one band with both spins which would hold as many carriers as all their valleys do, is 12.7 mₑ. At the edge's own wavevector, the next band of its spin lies 0.81 eV lower. Among the states within 0.1 eV of the edge, that vertical distance falls to about 0.70 eV. The other spin's edge lies about 1.95 eV lower.", "The remaining notes are on the crystal's structure and ground state.", "The magnetic order is undecided, since the lowest states are too close to rank with confidence.", "The gap depends on the order: in r²SCAN+U+rVV10 and on the same k-points, another state, with opposed spins and no net moment, has a gap that is 0.07 eV wider."], "on_the_method": {"known_error": "We have no test on magnets or on bands as narrow as its holes', whose masses depend strongly on the functional and the U, and whose real carriers often hop as small polarons."}}, "run_times": {"this_property": ["r²SCAN+U+rVV10 single point with band energies, 5 runs (9 atoms, 336 k-points, spin-polarised): from 15 s (bands at 242 k-points) to 79 s (bands at 309 k-points) on 16 vCPUs, summing to 3.3 min.", "BoltzTraP2, band interpolation and Boltzmann transport (9 atoms, 3 bands, 661 irreducible k-points): 12 s on 4 vCPUs (AMD EPYC).", "Together these used 53 vCPU-minutes."]}}